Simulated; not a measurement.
{"formula": "Fe8Co", "space_group": "I4/mmm", "property": "phonon-limited electrical resistivity", "method": {"name": "Harmonic phonons and their coupling to each spin's electrons by linear response in PBEsol, without spin–orbit coupling, and then the Boltzmann equation with the spins held in the ground state's order, whose result our own script scales to the converged plasma energies", "program": "dft", "known_error": "It leaves out magnons and disorder of the spins, and in our tests it gave 0.24 to 0.79 times the measured resistivities of seven magnets that are ordered at 300 K, and Fe's current a polarisation of 21%, against 77% measured in a film (arXiv:2412.20531)."}, "notes": ["Its metals are perfectly ordered here, and a real alloy of them may not be. The resistivity is the ordered model's. Scattering by disorder is left out, and can far outweigh the phonons', so the disordered alloy's may be many times higher.", "The mesh of phonons stands for a supercell 15 Å wide.", "The resistivity that is given without an axis is the inverse of the conductivity's mean over directions, any mean free path is a mean too, and each plasma energy a root mean square.", "The current is shared between the spins by Ziman's formula, as if only phonons scattered, and no collision flipped a spin.", "Magnons and disorder of the spins are left out. They add to the resistivity and mix the two spins' currents, the more so the nearer the ordering temperature is, which isn't calculated here.", "A magnet's phonons are interpolated plainly, with no correction from the mesh for the Fermi surface, which can put λ a fifth or more off.", "These numbers are for spins that are held in order, which can itself make directions differ. If the real crystal orders only below 300 K, or not at all, then at 300 K its current isn't polarised, and any disordered moments may scatter more than the phonons do.", "It's in PBEsol since we don't run r²SCAN's linear response on magnets.", "The remaining notes are on the crystal's structure and ground state.", "r²SCAN puts the magnetic metals Cr, Fe and Co too low in energy beside many of their compounds, so one that has been made can seem unstable, most of all where that element is among its competing phases.", "r²SCAN can give a metal moments that are too large, or that the real one lacks, and can choose the wrong order."], "caution": "Some of these results are doubtful; see the notes after them.", "values": {"resistivity_300K_microohm_cm": 7.1, "resistivity_by_axis_300K_microohm_cm": {"a": 7.2, "c": 7.0}, "current_weighted_mean_free_path_300K_nm": 12, "currents_spin_polarisation_towards_the_majority_percent": 35, "largest_size_of_that_polarisation_along_any_direction_percent": 36, "carriers_by_spin": {"majority": {"plasma_energy_eV": 5.0, "states_at_fermi_level_per_eV_per_atom": 0.61, "electron_phonon_coupling_lambda": 0.24, "transport_electron_phonon_coupling": 0.26}, "minority": {"plasma_energy_eV": 3.4, "states_at_fermi_level_per_eV_per_atom": 0.28, "electron_phonon_coupling_lambda": 0.25, "transport_electron_phonon_coupling": 0.26}}}, "structure": {"cell": {"a": 8.588, "c": 2.843}, "sites": [["Fe", "8h", 0.3355, 0.3355, 0], ["Fe", "8i", 0.3344, 0, 0], ["Co", "2a", 0, 0, 0]], "relaxed_in": "r²SCAN", "starting_structure": "a calculated one from the Alexandria database"}, "ground_state": {"method": "r²SCAN", "program": "dft", "energy_above_hull_meV_per_atom": 2, "magnetic_order": "ferromagnetic"}, "notes_on_the_results": {"notes": ["The values aren't for the structure given, but for the one to which it relaxes again in PBEsol, where its volume is 5.9% smaller. The moments within its atoms' spheres are 17% below the ground state's, and its net moment is 19.85 μB per formula unit, against the ground state's 23.03.", "Any mean free path isn't scaled to the converged plasma energies, and its convergence wasn't checked. With an eighth of the points on the mesh for the Fermi surface, the resistivity differs by up to 4%. For any spin that carries much of the current, the full mesh's density of states is within 3% of the converged one. The phonons' own mesh wasn't refined."]}, "run_times": {"this_property": ["PBEsol single point, 2 runs (9 atoms, spin-polarised): 6 s (81 k-points) and 18 s (1,029 k-points) on 4 vCPUs (Intel Xeon 6975P-C).", "PBEsol relaxation (9 atoms, 375 k-points, spin-polarised, 7 steps): 30 s on 4 vCPUs (Intel Xeon Platinum 8488C).", "PBEsol DFPT electron–phonon coupling with its ground state and Boltzmann resistivity (9 atoms, 192 k-points, 24-point q-mesh, 5,184-point fine k- and q-mesh, spin-polarised): 3.9 h on 60 vCPUs (Intel Xeon).", "Together these used 232 vCPU-hours."]}}